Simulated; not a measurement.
{"formula": "KTlCu2Cl6", "space_group": "R-3", "property": "spin–orbit splittings at the band edges", "method": {"name": "r²SCAN with spin–orbit coupling", "program": "dft", "known_error": "In our tests on 11 semiconductors with no atom heavier than tellurium, r²SCAN's split-off energies were typically 5% under the measured ones (in Carrier and Wei, arXiv:cond-mat/0403409), while its gaps are usually too narrow, and its spin splittings have had only one test against measurement (Sakano et al., arXiv:1205.3005)."}, "notes": ["The bands, and so the gap, were made self-consistent with spin–orbit coupling, with no atom moved.", "The crystal has an inversion, which with time reversal keeps every level twofold, so no band's spins are split.", "Coordinates of k are in the reciprocal axes of the conventional cell.", "The remaining notes are on the crystal's structure and ground state.", "r²SCAN binds monovalent Cu in halides too weakly against divalent Cu and the metal, by 0.3 to 0.5 eV for each Cu atom in our tests against measurement. So it makes the real CuCl, CuBr and CuI unstable, and halides with less Cu too stable.", "r²SCAN+rVV10 puts Cu's and Ag's filled d levels too high, so such a compound's gap is typically 1 to 2 eV too narrow, and can close."], "values": {"r²SCAN_gap_without_the_coupling_eV": 0.33, "r²SCAN_gap_with_the_coupling_eV": 0.27, "valence_top_at": "zone-boundary point k = (0, 0, 1.5)", "conduction_bottom_at": "Γ", "valence_spin_splitting_meV": 0, "valence_spin_splitting_coefficient_α_eV_Å": 0, "conduction_spin_splitting_meV": 0, "conduction_spin_splitting_coefficient_α_eV_Å": 0}, "structure": {"cell": {"a": 6.877, "c": 19.529}, "sites": [["K", "3a", 0, 0, 0], ["Tl", "3b", 0, 0, 0.5], ["Cu", "6c", 0, 0, 0.2373], ["Cl", "18f", 0.0011, 0.3625, 0.91]], "relaxed_in": "r²SCAN+rVV10", "starting_structure": "a calculated one from the Alexandria database"}, "ground_state": {"method": "r²SCAN+rVV10", "program": "dft", "energy_above_hull_meV_per_atom": 118, "magnetic_order": "none"}, "notes_on_the_results": {"notes": ["Without the coupling, neither edge is a threefold level that lies clear of the other bands, so no split-off energy is given."]}, "run_times": {"this_property": ["r²SCAN single point, 2 runs (10 atoms): 10 s (50 k-points) and 23 s (196 k-points) on 4 vCPUs (Intel Xeon).", "r²SCAN single point with band energies (10 atoms, 98 k-points, bands at 90 k-points): 8 s on 16 vCPUs (Intel Xeon).", "r²SCAN single point with band energies (10 atoms, 98 k-points, bands at 13 k-points): 16 s on 4 vCPUs (Intel Xeon).", "r²SCAN+SOC single point with band energies (10 atoms, 4×4×4 k-mesh, with a search for the band edges over many further k-points): 11 s on 16 vCPUs (Intel Xeon).", "Together these used 8.3 vCPU-minutes."]}}